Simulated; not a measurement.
{"formula": "Sc6SbS4", "space_group": "Cmcm", "property": "barrier to an atom's migration", "of": {"atom": "S", "mechanism": "vacancy", "path": "the easiest that leads in all three directions"}, "method": {"name": "r²SCAN in a supercell, on paths from nudged elastic bands in the learned potential PET-MAD", "program": "The DFT code, with UPET 0.3.1 and ASE 3.30 for the paths", "known_error": ""}, "notes": ["The barrier is the least energy, above the lowest form of one isolated vacancy, at which the hops that were found join into one network in three directions. The energy to make the vacancy, its binding to other defects, and zero-point motion are left out.", "The supercell has 66 atoms and repeats every 8.3 Å, with the crystal's lattice held. The vacancy is neutral, since the crystal is a metal.", "The potential's own figures come from structures that the learned potential PET-MAD relaxed and DFT didn't. The potential was trained on r²SCAN.", "An element's sites are numbered in the order in which the structure lists them.", "The search follows a limited number of forms and hops, and can miss a lower path.", "Fixed settings of the search for hops, unless a run says otherwise: BFGS relaxes the defect's forms to 0.015 eV/Å or for 150 steps, whichever comes first. Each hop is first relaxed halfway along, in up to 5 of the roomiest ways past the atoms in between. Only hops that may bear on a barrier, and a few more, get a band, by one of those ways. Another way gets one only if its middle lies below that band's top, so a lower way can be missed. A band starts with 5 to 9 images between its ends, and has springs of 1 eV/Å² and the improved tangent. FIRE moves it to 0.3 eV/Å or for 25 steps, and then, with its top image climbing and looser limits for the others, to 0.04 eV/Å or for 80 steps. A band that passes a resting place is split there. A top image that hasn't settled is then moved on its own, by BFGS. A hop is given up if its ends relax to other places, if over 0.12 eV/Å is left on its top image, or if an atom jumps over 2.2 Å between images. In a larger cell BFGS relaxes each form and saddle to 0.01 eV/Å or for 110 steps, with a saddle kept from moving along its unstable mode, or along its band if none is found. It counts as lost there if its fastest atom's distance to one of its 4 nearest neighbours changes by over 0.3 Å. Any band still running 120 minutes into the search is stopped, and so is any relaxation at 180 minutes.", "Fixed settings of the denser bands in PET-MAD: up to 12 hops that still have no saddle, and may decide the easiest path or the barrier that was asked for, get such bands from two starts, and keep the lower. Those have 7 to 35 images between their ends, whatever number the run has set, and springs of 5 eV/Å². FIRE moves them whole for up to 250 steps, and only then do their top images climb, by BFGS. They are given up 220 minutes into the search, and in this potential the search's other two limits on time are 180 minutes longer than usual.", "Fixed settings of DFT's correction of a hop: it takes up to 10 quasi-Newton steps, which start from the potential's force constants and move no atom over 0.2 Å. They end once the next is predicted to change the energy by under 0.02 eV, or 0.06 after the last that is allowed, and that change is added. A saddle whose first forces reach 0.15 eV/Å (rms) is also tested by a step off it, if any step is left.", "The values leave out spin–orbit coupling."], "caution": "Some of these results are doubtful; see the notes after them.", "values": {"barrier_in_all_three_directions_eV": 3.3, "hops_calculated_in_DFT": [{"between": "S1 and S1", "length_Å": 4.75, "direction": "along c", "saddle_above_the_lowest_form_eV": 3.3}], "energy_above_the_lowest_form_eV": {"S2": 0.0, "S1": 0.12}, "neighbours_of_the_moving_atom": {"at_the_limiting_saddle": "4 Sc at 2.31 to 2.61 Å, 1 more Sc at 2.80 Å and 1 Sb at 3.01 Å", "nearest_other_atom_there": "Sc at 3.11 Å", "nearest_Sc_there_had_they_not_moved": "1.58 to 2.97 Å", "nearest_Sc_when_it_is_on_its_lattice_site": "6 at 2.49 to 2.59 Å"}, "by_the_learned_potential_alone": {"barrier_in_all_three_directions_without_size_correction_eV": 3.32, "energies_along_the_limiting_hop_without_size_correction_eV": [0.07, 1.93, 2.85, 3.32, 3.25, 3.16, 3.23, 3.29, 2.93, 1.91, 0.06], "limiting_hop_bows_by_Å": 1.2}}, "structure": {"cell": {"a": 3.77, "b": 12.114, "c": 18.675}, "sites": [["Sc", "4a", 0, 0, 0], ["Sc", "4c", 0, 0.1518, 0.25], ["Sc", "8f", 0, 0.2738, 0.5848], ["Sc", "8f", 0, 0.4595, 0.1596], ["Sb", "4c", 0, 0.8327, 0.25], ["S", "8f", 0, 0.0916, 0.1227], ["S", "8f", 0, 0.3615, 0.0409]], "relaxed_in": "r²SCAN", "starting_structure": "a calculated one from the Alexandria database"}, "ground_state": {"method": "r²SCAN", "program": "dft", "energy_above_hull_meV_per_atom": 20, "magnetic_order": "none"}, "notes_on_the_results": {"notes": ["As the potential relaxes it in this supercell, without DFT, the vacancy is lowest at S2. It is 0.07 eV higher at S1.", "The path also needs 3 other kinds of hop, with lower saddles, which this calculation left to the potential.", "The barrier isn't corrected for the strain between the defect and its periodic copies, which is often worth 0.1 eV. The potential's correction, from a cell of 264 atoms (16.6 Å), wasn't applied, since not every form and saddle could be followed into that cell.", "In the potential, and before any correction for the cell's size, the limiting hop has a resting place on the way, 0.16 eV below the saddle.", "On the potential's vacancy and saddle, r²SCAN found forces of 0.14 eV/Å (rms). Relaxing them in r²SCAN moved atoms by up to 0.24 Å. That took 1 step for the vacancy and 10 steps for the saddle.", "Of 11 candidate hops, the potential has a finished band for 8. The search dropped 1 of the 11 beforehand, for lying over about 5 eV halfway or for sliding to another resting place. With no correction for the cell's size, it has the limiting hop's top at 3.32 eV. The lowest hops that this calculation left to the potential are one from S2 to S1, of 3.61 Å in the bc plane, with its top at 2.08 eV; one from S2 to S2, of 3.69 Å in the bc plane, at 2.30 eV; one from S2 to S2, of 3.77 Å along a, at 2.41 eV. Those with no finished band include one from S2 to S2, of 5.27 Å, whose roughly relaxed middle lies at 4.61 eV.", "The easiest path, which crosses the crystal along a, takes 2.43 eV with a size correction, by a calculation that rests partly on structures which only the potential relaxed.", "The potential's own barrier is rough, as any over 3 eV is, since a potential learns few cells that are so squeezed.", "In the supercell the potential has 2.52 eV for the saddle that limits its own easiest path, and on the same structures, with no atom moved, a second potential, PET-OMat, has 2.44 eV."]}, "run_times": {"this_property": ["The learned potential PET-MAD, relaxations and nudged elastic bands for a vacancy's hops, then single points of the smaller cell in PET-OMat (65 atoms, at least 8 paths, minima and saddles relaxed again with 263 atoms): 8.9 min on 16 vCPUs (Intel Xeon).", "The learned potential PET-MAD, finite-difference Hessian to precondition DFT's steps, 3 runs (65 atoms): 43 to 45 s each on 4 vCPUs (AMD EPYC), summing to 2.2 min.", "r²SCAN single point, 15 runs (65 atoms, 48 k-points): 53 s to 2.4 min each on 16 vCPUs (AMD EPYC), summing to 24 min.", "Together these used 8.8 vCPU-hours."]}}